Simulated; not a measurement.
{"formula": "BiAlS3", "space_group": "P2_1/c", "property": "large polarons", "method": {"name": "r²SCAN+rVV10, by Fröhlich's model and Feynman's solution of it, from the band masses, the Born charges and the vibrations at Γ, with the response to a field in r²SCAN", "program": "dft", "known_error": "In our tests on six simple semiconductors and halides, the electrons' coupling lay within 20% of the value that follows from measurements in five (listed by Devreese, arXiv:cond-mat/0004497) and was half of it in CuCl (whose measured phonon we took from memory), and holes, edges of d or f bands and compounds of Pb, Bi or Po weren't tested."}, "notes": ["Spin–orbit coupling is left out. Where an edge is made of the levels of Bi, other than s levels, it can change that carrier's mass severalfold, and the other values change with the mass.", "Masses are in electron masses, at the polar phonons' energy from each band edge, and α is the Fröhlich coupling. The model leaves out short-range forces, which can trap a carrier whatever its α.", "Here k is in the reciprocal vectors of the cell that is given.", "The remaining notes are on the crystal's structure and ground state.", "Without spin–orbit coupling, the gap in r²SCAN+rVV10 of a compound of Pb, Bi or Po can be far wider than the real one, as it is in PbTe and Bi₂Te₃.", "With spin–orbit coupling a gap in r²SCAN+rVV10 is usually too narrow, so it needn't be nearer the real one than the gap without."], "structure": {"cell": {"a": 8.259, "b": 6.113, "c": 10.241, "beta": 113.94}, "sites": [["Bi", "4e", 0.2001, 0.2395, 0.2179], ["Al", "4e", 0.4157, 0.736, 0.9403], ["S", "4e", 0.1366, 0.6571, 0.7703], ["S", "4e", 0.3059, 0.0842, 0.9775], ["S", "4e", 0.4667, 0.5604, 0.1517]], "relaxed_in": "r²SCAN+rVV10", "starting_structure": "a calculated one from the Alexandria database"}, "values": {"electron_frohlich_coupling": null, "electron_polaron_binding_meV": null, "electron_polaron_mass_m_e": null, "hole_frohlich_coupling": 1.91, "hole_polaron_binding_meV": 55, "hole_polaron_mass_m_e": 1.4, "mean_longitudinal_polar_phonon_meV": 28}, "ground_state": {"method": "r²SCAN+rVV10", "program": "dft", "energy_above_hull_meV_per_atom": 51, "magnetic_order": "none"}, "notes_on_the_results": {"notes": ["ε∞ is 7.39 and ε₀ is 21.1, and 1/ε∞ − 1/ε₀, as a mean over directions, is 0.0841. The longitudinal polar modes that screen most lie between 11 and 55 meV. One mean stands for them only roughly.", "Electrons, at a point near k = (0.5, 0.44, 0): the conductivity mass is 1.3, and α uses ⟨√m⟩² = 1.7. Summed over the polar modes, α is 2.48, and with a mean phonon of 28 meV the length √(ħ/2mω) is 9.0 Å. The polaron is bound by 72.6 meV, and its mass is 2.2. With the band's anisotropy, the coupling adds to the polaron's mass, to first order, as α = 2.77 would in a round band. By direction and band, the masses run from about 1.1 to 4.8 or more, so one mass stands for them only roughly. The band is no ellipsoid, and by a rough estimate its warping could change the polaron's mass by a tenth to a fifth. None of these numbers for the electrons counts as a value, since their band is so far from a parabola that the conductivity mass may be far too light.", "Holes, at Γ: the conductivity mass is 0.98, and α uses ⟨√m⟩² = 0.97. Summed over the polar modes, α is 1.91, and with a mean phonon of 28 meV the length √(ħ/2mω) is 11.8 Å. The polaron is bound by 55.1 meV, and its mass is 1.4. Another valley at a point near k = (0.36, 0, −0.57), 0.08 eV further from the gap, is left out.", "Each band within 0.12 eV of an edge is calculated out to 0.4 Å⁻¹ from it, and interpolated smoothly between the calculated directions. The conductivity mass is from the carriers' mean squared speed in those bands, by Boltzmann's weights. Their kT is set to two fifths of the phonons' energy, so that a parabolic band's current would be carried at that energy.", "For the coupling and the range of masses, a band is taken as a parabola in each direction, which understates α and the polaron's mass where it flattens further out. Where it doesn't reach the phonons' energy, the parabola is fitted where it comes nearest to that, and is rough. In the coupling, a split-off band counts by its Boltzmann factor at 300 K, or is left out if it's over 0.04 eV away and flat in some direction. A polaron's mass is the conductivity mass times the factor that Feynman's whole solution gives for the ellipsoid that best fits its band."]}, "run_times": {"this_property": ["r²SCAN+rVV10 finite-difference Γ-point phonons with their ground state (20 atoms, 36 k-points): 2.3 min on 16 vCPUs (AMD EPYC).", "r²SCAN DFPT permittivity and Born charges with their ground state (20 atoms, 36 k-points, further k-points of its own for the field's response): 25 s on 16 vCPUs (AMD EPYC).", "r²SCAN+rVV10 single point with band energies, 5 runs (20 atoms, 24 k-points): from 7 s (bands at 18 k-points) to 45 s (bands at 197 k-points) on 16 vCPUs, summing to 1.9 min.", "r²SCAN+rVV10 single point with band energies (20 atoms, 24 k-points, bands at 1 k-point): 10 s on 4 vCPUs (Intel Xeon).", "r²SCAN+rVV10 single point with band energies (20 atoms, 24 k-points, bands at 197 k-points): 60 s on 16 vCPUs (Intel Xeon).", "Together these used 91 vCPU-minutes."]}}